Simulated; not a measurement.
{"formula": "Fe3RuRh12", "space_group": "P4/mmm", "property": "Mössbauer parameters", "of": {"nucleus": "99Ru"}, "method": {"name": "r²SCAN", "program": "dft", "known_error": "In our tests its isomer shifts missed 11 measured ones by 0.06 mm/s on average, of a range of 1.9."}, "notes": ["The parameters are for atoms at rest. Velocities are for the γ ray of 89.4 keV. The coupling is eQVzz, for the excited level's tabulated quadrupole moment Q of +231 mb (Stone, IAEA, INDC(NDS)-0833, 2021).", "The hyperfine field rests on the calculated magnetic order, leaves out its orbital and dipolar parts, which can be as large, and isn't given as a value. In our tests on two oxides, with parallel spins, it was 0.9 and 2.9 times the measured one.", "The isomer shift is against Ru metal, from the density at the nucleus by a straight line that is fitted to the measured shifts of 11 sites. Four of those are complex ions, which we calculated in salts of our own choice. We haven't compared this nucleus's calculated couplings with measured ones.", "The gradients are those of the magnetic state, whose order, uneven filling of the orbitals or slight distortion can give a site a gradient or an asymmetry that the structure's symmetry forbids.", "The remaining notes are on the crystal's structure and ground state.", "r²SCAN puts the magnetic metals Cr, Fe and Co too low in energy beside many of their compounds, so one that has been made can seem unstable, most of all where that element is among its competing phases.", "r²SCAN can give a metal moments that are too large, or that the real one lacks, and can choose the wrong order."], "caution": "Some of these results are doubtful; see the notes after them.", "values": {"sites": {"Ru": {"isomer_shift_mm_per_s": -0.08, "quadrupole_coupling_mm_per_s": -0.03, "contact_hyperfine_field_T": null}}}, "structure": {"cell": {"a": 3.781, "c": 15.142}, "sites": [["Fe", "1a", 0, 0, 0], ["Fe", "2g", 0, 0, 0.2467], ["Ru", "1b", 0, 0, 0.5], ["Rh", "1c", 0.5, 0.5, 0], ["Rh", "1d", 0.5, 0.5, 0.5], ["Rh", "2h", 0.5, 0.5, 0.2501], ["Rh", "4i", 0, 0.5, 0.1249], ["Rh", "4i", 0, 0.5, 0.3754]], "relaxed_in": "r²SCAN", "starting_structure": "a calculated one from the Alexandria database"}, "ground_state": {"method": "r²SCAN", "program": "dft", "energy_above_hull_meV_per_atom": 19, "magnetic_order": "ferrimagnetic", "kind_of_order_is_decided_in_this_method": false}, "notes_on_the_results": {"notes": ["At Ru, a coarser mesh of k-points changes the quadrupole coupling by 0.01 mm/s.", "So its gradient, in 10²¹ V/m², isn't given as a value: Vzz = −0.32 along c and η = 0.", "At Ru the calculation gives a contact hyperfine field of +0.8 T, counted as positive along the crystal's net spin moment.", "By Löwdin's projections, Ru's d orbitals hold 7.18 electrons, and dxy + dx²−y² − (dxz + dyz)/2 − dz² is +0.02, with z along the axis of Vzz. These counts move charge from anions to cations, so they compare only between sites with like neighbours, and to about 0.03 electron. A positive imbalance makes Vzz more positive, but uneven p orbitals, which aren't counted, often outweigh it.", "The remaining notes are on the crystal's structure and ground state.", "The magnetic order is undecided, since most of the net moment is that of Fe spins, alone or in chains or layers, on which the other spins' couplings largely cancel, and no order was obtained that differs only in that these alternate."]}, "run_times": {"this_property": ["r²SCAN single point with electric field gradients, 2 runs (16 atoms, spin-polarised): 2.2 min (392 k-points) and 2.4 min (864 k-points) on 16 vCPUs (Intel Xeon).", "r²SCAN single point (16 atoms, 1,296 k-points, spin-polarised): 5.3 min on 16 vCPUs (Intel Xeon).", "Together these used 2.6 vCPU-hours."]}}